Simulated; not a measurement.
{"series": "P(CH3)2*, on the clean faces of conductors", "what_changes": "the face", "about": "These values are gathered from the members' own records, and the series may have further members that aren't given here. A pair of members is compared in the methods that have both. The methods disagree on it if two put it in opposite orders, each by more than any stated margin, and it's otherwise too close to tell if one is within that margin. Signs are counted likewise. A percentage is null where the mean size is within the margin. Agreement between methods doesn't show that they're right.", "quantities": [{"quantity": "the energy of 2 CH4(g) + PH3(g) → P(CH3)2* + 2.5 H2(g), in eV", "methods_and_checks": ["Plane-wave PAW DFT. rev-vdW-DF2 made the structures and vibrations, from starts that learned potentials proposed, and r²SCAN+rVV10, optB88-vdW and RPBE are single points on those structures. optB88-vdW is close kin to rev-vdW-DF2, so their agreement shows little, and RPBE has no dispersion, so it binds large fragments too weakly. A star marks what is adsorbed. Each fragment is alone in its cell on a clean face, where a film that grows is crowded and rough. Energies are electronic, with no zero-point energy unless they say so. Against 9 binding energies of H, O and small molecules on Ru, Rh and Ir, derived from measurements, the mean absolute error was 0.33 eV (29% of the mean size) in rev-vdW-DF2, 0.49 (43%) in r²SCAN+rVV10, 0.33 (29%) in optB88-vdW and 0.29 (25%) in RPBE. In rev-vdW-DF2, all of them were too strong. RPBE's error is mostly that of NH₃ and two alkanes, which it binds too weakly or not at all. In rev-vdW-DF2, 7 differences between them of over 0.2 eV (0.61 on average) were 25% off, and 100% had the right sign. So rev-vdW-DF2 missed our pass mark (0.2 eV and 25%, with differences under 50% off and 85% right in sign). Trends between faces are barely tested. No measured case had a halogen, a precursor or a large ligand, or was on Mo or a compound."], "members": [{"member": "Cu(111)", "rev-vdW-DF2": -0.09, "r²SCAN+rVV10": -0.29, "optB88-vdW": -0.08, "RPBE": 0.93}, {"member": "η₂-CuAl(001)", "rev-vdW-DF2": -0.6, "r²SCAN+rVV10": -0.54, "optB88-vdW": -0.67, "RPBE": 0.25}, {"member": "θ-CuAl₂(001)", "rev-vdW-DF2": -0.22, "r²SCAN+rVV10": -0.18, "optB88-vdW": -0.26, "RPBE": 0.52}, {"member": "θ-CuAl₂(101)", "rev-vdW-DF2": -0.2, "r²SCAN+rVV10": -0.3, "optB88-vdW": -0.21, "RPBE": 0.67}], "agreement": {"margin": 0.05, "all methods but RPBE": {"on_each_member's_sign": {"agree": 4, "disagree": 0}, "on_each_pair's_order": {"agree": 3, "disagree": 1, "too_close_to_tell": 2}}, "all methods": {"on_each_member's_sign": {"agree": 0, "disagree": 4}, "on_each_pair's_order": {"agree": 3, "disagree": 2, "too_close_to_tell": 1}}, "r²SCAN+rVV10 against rev-vdW-DF2": {"on_each_member's_sign": {"agree": 4, "disagree": 0}, "on_each_pair's_order": {"agree": 3, "disagree": 1, "too_close_to_tell": 2}, "mean_difference": -0.05, "mean_absolute_difference_as_percent_of_the_mean_size": 36.0, "mean_absolute_difference_in_changes_between_members_as_percent_of_their_mean_size": 59.4}, "optB88-vdW against rev-vdW-DF2": {"on_each_member's_sign": {"agree": 4, "disagree": 0}, "on_each_pair's_order": {"agree": 5, "disagree": 0, "too_close_to_tell": 1}, "mean_difference": -0.0275, "mean_absolute_difference_as_percent_of_the_mean_size": 11.7, "mean_absolute_difference_in_changes_between_members_as_percent_of_their_mean_size": 17.4}, "RPBE against rev-vdW-DF2": {"on_each_member's_sign": {"agree": 0, "disagree": 4}, "on_each_pair's_order": {"agree": 5, "disagree": 0, "too_close_to_tell": 1}, "mean_difference": 0.87, "mean_absolute_difference_as_percent_of_the_mean_size": 313.5, "mean_absolute_difference_in_changes_between_members_as_percent_of_their_mean_size": 55.5}}}]}